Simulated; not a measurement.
{"material": "NiGa on c-BN(110)", "family": "contacts to nitride semiconductors", "design": {"semiconductor": "c-BN", "face": "(110)", "contact": "NiGa"}, "name": "NiGa on c-BN(110)", "semiconductor": "c-BN", "semiconductor_face": "(110)", "contact": "NiGa", "contact_structure": "CsCl type", "contact_space_group": "Pm-3m", "spin": "none, so any magnetic order is left out", "terminating_element": null, "segregated_element": null, "method": "Periodic cells of alternating semiconductor and contact, each with two interfaces and its own orientation of the contact, which takes the strain. The learned potential PET-MAD chose each cell's endings and arrangement. Our DFT code then relaxed all but the semiconductor's middle in r²SCAN (PAW, 480 eV). A barrier joins r²SCAN's Fermi level to the bulk's HSE06 band edges through the electrostatic potential in that middle, with spin–orbit coupling in the valence edge. It and the interface energy are means of the cell's two interfaces. The interface energy is against the bulk semiconductor and the strained contact, whose strain energy is the learned potential's, at the chemical potentials given, which are in the middle of any range that is left free, and against the pure element for any added atoms. That with no reservoir has each cell at the potentials that favour it least, of those that the two crystals allow. A relaxation has settled once its forces are under 0.12 eV/Å and the next step promises under 0.03 eV, or once they are under 0.35 eV/Å and two steps have gained under 0.03 eV.", "check_against_measurements": {"summary": "This method failed its comparison with measurements on such contacts. Against published electron barriers of 13 contacts on GaN and AlN, it was 1.16 eV off (root mean square), though studies of n-type and p-type layers differ by more than that among themselves. Within one study, the difference between two contacts was 1.00 eV off, which is worse than the 0.42 eV of predicting none. AlGaN₂, BN, most compounds and interface energies are unchecked. That comparison came before the search was made to favour stoichiometric faces, and a rerun of most of its cases was still worse than predicting none. The calculated gaps of GaN and AlN are 3.15 and 5.61 eV, against a measured 3.43 (Liu et al., MRS Proceedings) and 6.02 (Physical Review B 82, 075208, 2010). So these values are this method's, and aren't known to be a real contact's.", "properties": {}}, "notes": ["every interface is clean and at 0 K; the search lets the outer 3 to 4 Å of each crystal mix, which for a reactive metal can take up most or all of the contact, as that may be only 11 Å thick", "the search is short and can miss the lowest arrangement, and the barriers have no image lowering or band bending", "the k-mesh is shifted to leave out the zone's centre, so states at a band's very edge aren't sampled; a negative barrier means that the Fermi level lies in the band, and its size is rough", "VASP supplied the band edges' small steps from the k-mesh to the true extrema, and the spin–orbit shift", "in choosing the cells, any more or less N than a stoichiometric face has was priced at whichever end of the semiconductor's range of chemical potentials favours it least"], "electron_barrier_eV": 2.5, "hole_barrier_eV": 3.28, "hse06_band_gap_eV": 5.78, "interface_energy_J_per_m2": 3.7, "interface_energy_with_no_reservoir_J_per_m2": 3.78, "values_are": "means over the cells", "cells_without_a_result": 0, "barrier_standard_error_eV": 0.19, "barrier_standard_error_is": "from the 0.27 eV by which such a contact's cells usually scatter", "chemical_potentials_against_the_elements_eV": {"B": -1.32, "N": -1.32, "Ni": -0.36, "Ga": -0.36}, "cells": [{"contact_face": "(110)", "contact_strains_percent": [2.5, 2.5], "area_angstrom2": 36.9, "formula": "B56Ga21N56Ni19", "electron_barrier_eV": 2.5, "hole_barrier_eV": 3.28, "interface_energy_J_per_m2": 3.53, "k_mesh": [6, 4, 1], "largest_force_eV_per_angstrom": 0.279, "relaxation_settled": true, "thickest_mixed_layer_angstrom": 0.0, "contact_atoms": 40, "contact_atoms_over_3.6_angstrom_from_the_semiconductors": 30, "structure_from_the_learned_potential": {"lattice_angstrom": [[5.11, 0.0, 0.0], [0.0, 7.227, 0.0], [-0.485, 0.553, 32.185]], "species": ["Ni", "Ni", "Ga", "Ga", "Ni", "Ga", "Ga", "Ga", "Ni", "Ga", "Ni", "N", "B", "N", "N", "N", "B", "B", "B", "B", "N", "B", "N", "N", "B", "B", "N", "N", "B", "N", "N", "B", "N", "B", "B", "N", "N", "N", "N", "B", "B", "B", "B", "N", "N", "N", "N", "B", "B", "B", "B", "N", "N", "N", "N", "B", "B", "B", "B", "N", "N", "N", "N", "B", "B", "B", "B", "N", "N", "N", "N", "B", "B", "B", "B", "N", "N", "N", "N", "B", "B", "B", "B", "N", "N", "B", "N", "B", "N", "B", "B", "B", "N", "B", "N", "B", "N", "B", "N", "B", "B", "B", "B", "N", "N", "N", "N", "B", "B", "N", "B", "N", "N", "B", "N", "B", "B", "B", "N", "N", "N", "B", "N", "Ni", "Ga", "Ni", "Ga", "Ga", "Ga", "Ni", "Ga", "Ga", "Ni", "Ni", "Ni", "Ga", "Ni", "Ga", "Ni", "Ga", "Ni", "Ga", "Ni", "Ga", "Ni", "Ga", "Ni", "Ga", "Ni", "Ga", "Ni", "Ga"], "cartesian_positions_angstrom": [[1.986, 7.239, -10.959], [0.369, 2.276, -10.873], [1.28, 4.701, -10.829], [4.572, 7.162, -10.798], [3.832, 4.649, -10.771], [2.937, 2.299, -10.693], [2.833, 6.166, -9.029], [1.13, 0.979, -8.97], [0.232, 5.745, -8.879], [4.852, 3.44, -8.866], [2.318, 3.839, -8.72], [2.541, 2.694, -7.042], [1.262, 1.827, -7.031], [5.065, 2.673, -7.002], [2.608, 6.259, -6.983], [0.03, 6.243, -6.97], [1.307, 5.46, -6.95], [3.878, 5.525, -6.806], [3.796, 1.994, -6.78], [0.023, 0.012, -5.776], [3.825, 0.889, -5.788], [2.548, 0.009, -5.761], [1.28, 0.892, -5.775], [1.284, 4.472, -5.763], [2.55, 3.603, -5.745], [0.003, 3.606, -5.736], [3.836, 4.479, -5.748], [2.553, 6.325, -4.48], [1.284, 1.797, -4.466], [5.112, 6.327, -4.48], [5.114, 2.699, -4.469], [1.28, 5.421, -4.461], [2.561, 2.7, -4.473], [3.833, 5.431, -4.446], [3.837, 1.811, -4.433], [3.832, 4.517, -3.194], [3.832, 0.903, -3.194], [1.278, 4.517, -3.194], [1.278, 0.903, -3.194], [0.0, 0.0, -3.194], [0.0, 3.613, -3.194], [2.555, 0.0, -3.194], [2.555, 3.613, -3.194], [0.0, 6.323, -1.916], [0.0, 2.71, -1.916], [2.555, 6.323, -1.916], [2.555, 2.71, -1.916], [1.278, 1.807, -1.916], [1.278, 5.42, -1.916], [3.832, 1.807, -1.916], [3.832, 5.42, -1.916], [1.278, 0.903, -0.639], [1.278, 4.517, -0.639], [3.832, 0.903, -0.639], [3.832, 4.517, -0.639], [2.555, 3.613, -0.639], [2.555, 7.227, -0.639], [5.11, 3.613, -0.639], [5.11, 7.227, -0.639], [2.555, 2.71, 0.639], [2.555, 6.323, 0.639], [0.0, 2.71, 0.639], [0.0, 6.323, 0.639], [3.832, 5.42, 0.639], [3.832, 1.807, 0.639], [1.278, 5.42, 0.639], [1.278, 1.807, 0.639], [3.832, 4.517, 1.916], [3.832, 0.903, 1.916], [1.278, 4.517, 1.916], [1.278, 0.903, 1.916], [0.0, 0.0, 1.916], [0.0, 3.613, 1.916], [2.555, 0.0, 1.916], [2.555, 3.613, 1.916], [0.0, 6.323, 3.194], [0.0, 2.71, 3.194], [2.555, 6.323, 3.194], [2.555, 2.71, 3.194], [1.278, 1.807, 3.194], [1.278, 5.42, 3.194], [3.832, 1.807, 3.194], [3.832, 5.42, 3.194], [1.276, 4.51, 4.472], [1.277, 0.891, 4.47], [5.106, 3.613, 4.463], [3.828, 0.894, 4.473], [5.107, -0.006, 4.46], [3.828, 4.512, 4.472], [2.554, 3.61, 4.464], [2.555, -0.008, 4.459], [1.273, 1.801, 5.736], [5.103, 2.704, 5.741], [3.827, 1.802, 5.736], [5.107, 6.31, 5.743], [3.826, 5.415, 5.739], [2.55, 2.701, 5.745], [1.275, 5.415, 5.735], [2.548, 6.312, 5.74], [5.104, 0.003, 6.98], [5.098, 3.615, 6.988], [2.543, -0.012, 7.007], [2.544, 3.605, 7.008], [1.269, 0.892, 7.014], [3.822, 0.89, 7.016], [3.819, 4.509, 7.024], [1.266, 4.517, 7.024], [1.275, 1.789, 8.28], [3.81, 1.788, 8.292], [5.104, 2.664, 8.296], [3.817, 5.428, 8.305], [2.544, 6.307, 8.316], [2.55, 2.662, 8.312], [1.288, 5.433, 8.315], [5.096, 6.301, 8.334], [5.062, 0.18, 9.316], [0.031, 3.713, 9.348], [2.565, 3.653, 9.491], [1.288, 4.437, 9.508], [3.871, 4.443, 9.522], [1.219, 0.854, 9.54], [2.524, 0.013, 9.573], [3.807, 0.871, 9.585], [3.588, 2.022, 11.263], [1.011, 1.622, 11.409], [1.506, 3.926, 11.418], [2.402, 6.4, 11.508], [4.102, 4.345, 11.568], [4.21, 0.479, 13.241], [5.1, 2.828, 13.312], [0.721, 5.348, 13.33], [2.547, 2.876, 13.366], [1.646, 0.455, 13.426], [3.245, 5.424, 13.489], [1.629, 4.092, 15.324], [4.193, 4.106, 15.328], [3.355, 1.694, 15.351], [0.782, 1.687, 15.366], [5.003, 6.526, 15.352], [2.452, 6.533, 15.454], [5.008, 2.925, 17.298], [2.466, 2.9, 17.351], [1.609, 0.489, 17.4], [4.165, 0.492, 17.379], [3.363, 5.294, 17.396], [0.788, 5.299, 17.358], [3.241, 1.687, 19.388], [0.693, 1.725, 19.286], [5.036, 6.482, 19.376], [2.488, 6.476, 19.386], [1.637, 4.087, 19.383], [4.171, 4.075, 19.363]]}, "structure_relaxed_in_r2scan": {"lattice_angstrom": [[5.11, 0.0, 0.0], [0.0, 7.227, 0.0], [-0.486, 0.525, 32.186]], "species": ["Ni", "Ni", "Ga", "Ga", "Ni", "Ga", "Ga", "Ga", "Ni", "Ga", "Ni", "N", "B", "N", "N", "N", "B", "B", "B", "B", "N", "B", "N", "N", "B", "B", "N", "N", "B", "N", "N", "B", "N", "B", "B", "N", "N", "N", "N", "B", "B", "B", "B", "N", "N", "N", "N", "B", "B", "B", "B", "N", "N", "N", "N", "B", "B", "B", "B", "N", "N", "N", "N", "B", "B", "B", "B", "N", "N", "N", "N", "B", "B", "B", "B", "N", "N", "N", "N", "B", "B", "B", "B", "N", "N", "B", "N", "B", "N", "B", "B", "B", "N", "B", "N", "B", "N", "B", "N", "B", "B", "B", "B", "N", "N", "N", "N", "B", "B", "N", "B", "N", "N", "B", "N", "B", "B", "B", "N", "N", "N", "B", "N", "Ni", "Ga", "Ni", "Ga", "Ga", "Ga", "Ni", "Ga", "Ga", "Ni", "Ni", "Ni", "Ga", "Ni", "Ga", "Ni", "Ga", "Ni", "Ga", "Ni", "Ga", "Ni", "Ga", "Ni", "Ga", "Ni", "Ga", "Ni", "Ga"], "cartesian_positions_angstrom": [[2.0, 7.36, -10.958], [0.383, 2.36, -10.858], [1.314, 4.774, -10.788], [4.563, 7.236, -10.798], [3.894, 4.688, -10.789], [2.954, 2.389, -10.703], [2.847, 6.212, -9.044], [1.148, 1.025, -8.963], [0.22, 5.819, -8.865], [4.837, 3.518, -8.84], [2.327, 3.878, -8.743], [2.541, 2.706, -7.04], [1.262, 1.828, -7.038], [5.057, 2.675, -7.0], [2.603, 6.276, -6.97], [0.03, 6.26, -6.95], [1.307, 5.463, -6.956], [3.873, 5.519, -6.841], [3.789, 2.005, -6.772], [0.02, 0.019, -5.778], [3.829, 0.904, -5.77], [2.551, 0.019, -5.772], [1.276, 0.899, -5.755], [1.283, 4.475, -5.76], [2.549, 3.607, -5.756], [0.001, 3.612, -5.749], [3.838, 4.492, -5.737], [2.55, 6.327, -4.47], [1.281, 1.803, -4.475], [5.113, 6.325, -4.466], [5.112, 2.706, -4.463], [1.277, 5.418, -4.475], [2.561, 2.702, -4.459], [3.831, 5.434, -4.455], [3.837, 1.813, -4.448], [3.832, 4.517, -3.194], [3.832, 0.903, -3.194], [1.278, 4.517, -3.194], [1.278, 0.903, -3.194], [0.0, 0.0, -3.194], [0.0, 3.613, -3.194], [2.555, 0.0, -3.194], [2.555, 3.613, -3.194], [0.0, 6.323, -1.916], [0.0, 2.71, -1.916], [2.555, 6.323, -1.916], [2.555, 2.71, -1.916], [1.278, 1.807, -1.916], [1.278, 5.42, -1.916], [3.832, 1.807, -1.916], [3.832, 5.42, -1.916], [1.278, 0.903, -0.639], [1.278, 4.517, -0.639], [3.832, 0.903, -0.639], [3.832, 4.517, -0.639], [2.555, 3.613, -0.639], [2.555, 7.227, -0.639], [5.11, 3.613, -0.639], [5.11, 7.227, -0.639], [2.555, 2.71, 0.639], [2.555, 6.323, 0.639], [0.0, 2.71, 0.639], [0.0, 6.323, 0.639], [3.832, 5.42, 0.639], [3.832, 1.807, 0.639], [1.278, 5.42, 0.639], [1.278, 1.807, 0.639], [3.832, 4.517, 1.916], [3.832, 0.903, 1.916], [1.278, 4.517, 1.916], [1.278, 0.903, 1.916], [0.0, 0.0, 1.916], [0.0, 3.613, 1.916], [2.555, 0.0, 1.916], [2.555, 3.613, 1.916], [0.0, 6.323, 3.194], [0.0, 2.71, 3.194], [2.555, 6.323, 3.194], [2.555, 2.71, 3.194], [1.278, 1.807, 3.194], [1.278, 5.42, 3.194], [3.832, 1.807, 3.194], [3.832, 5.42, 3.194], [1.276, 4.513, 4.466], [1.276, 0.903, 4.47], [5.109, 3.61, 4.47], [3.835, 0.903, 4.469], [5.11, -0.002, 4.468], [3.832, 4.512, 4.467], [2.554, 3.61, 4.473], [2.555, 0.001, 4.469], [1.279, 1.809, 5.744], [5.11, 2.712, 5.751], [3.83, 1.808, 5.745], [5.112, 6.321, 5.75], [3.83, 5.418, 5.743], [2.554, 2.711, 5.756], [1.281, 5.417, 5.744], [2.555, 6.322, 5.745], [5.112, 0.007, 7.002], [5.11, 3.624, 7.015], [2.556, -0.005, 7.028], [2.552, 3.612, 7.035], [1.279, 0.905, 7.018], [3.835, 0.903, 7.019], [3.828, 4.523, 7.026], [1.279, 4.525, 7.025], [1.279, 1.807, 8.311], [3.823, 1.803, 8.322], [5.114, 2.686, 8.303], [3.826, 5.441, 8.33], [2.555, 6.327, 8.315], [2.559, 2.675, 8.324], [1.3, 5.443, 8.342], [5.104, 6.325, 8.329], [5.07, 0.193, 9.338], [0.035, 3.717, 9.403], [2.579, 3.661, 9.521], [1.302, 4.457, 9.516], [3.875, 4.473, 9.53], [1.226, 0.869, 9.562], [2.54, 0.019, 9.602], [3.821, 0.893, 9.601], [3.603, 2.038, 11.319], [1.002, 1.687, 11.414], [1.503, 3.992, 11.429], [2.424, 6.442, 11.523], [4.117, 4.365, 11.605], [4.228, 0.543, 13.277], [5.165, 2.842, 13.351], [0.71, 5.4, 13.353], [2.581, 2.937, 13.356], [1.66, 0.524, 13.445], [3.25, 5.52, 13.498], [1.621, 4.115, 15.306], [4.182, 4.152, 15.332], [3.34, 1.741, 15.339], [0.778, 1.721, 15.396], [4.997, 6.574, 15.358], [2.44, 6.569, 15.47], [4.958, 2.935, 17.304], [2.44, 2.94, 17.359], [1.588, 0.505, 17.424], [4.148, 0.52, 17.4], [3.369, 5.344, 17.406], [0.776, 5.325, 17.368], [3.233, 1.757, 19.4], [0.684, 1.767, 19.294], [5.04, 6.493, 19.434], [2.488, 6.514, 19.404], [1.637, 4.13, 19.412], [4.18, 4.113, 19.36]]}}, {"contact_face": "(100)", "contact_strains_percent": [-0.8, -6.4], "area_angstrom2": 46.2, "formula": "B70Ga24N70Ni24", "electron_barrier_eV": 2.49, "hole_barrier_eV": 3.29, "interface_energy_J_per_m2": 3.87, "rough_electron_barriers_at_the_semiconductors_upper_and_lower_faces_from_the_field_in_its_middle_eV": [2.33, 2.66], "k_mesh": [4, 4, 1], "largest_force_eV_per_angstrom": 0.349, "relaxation_settled": true, "thickest_mixed_layer_angstrom": 0.0, "contact_atoms": 48, "contact_atoms_over_3.6_angstrom_from_the_semiconductors": 30, "structure_from_the_learned_potential": {"lattice_angstrom": [[-5.11, 3.613, 0.0], [-2.555, -7.227, 0.0], [1.273, 3.346, 31.93]], "species": ["Ni", "Ni", "Ni", "Ni", "Ni", "Ni", "Ga", "Ga", "Ga", "Ga", "Ga", "Ga", "Ni", "Ni", "Ni", "N", "N", "N", "N", "N", "B", "B", "B", "B", "B", "B", "N", "N", "B", "N", "N", "B", "B", "N", "B", "N", "N", "B", "B", "N", "N", "N", "B", "B", "B", "B", "B", "N", "N", "N", "N", "B", "N", "B", "B", "N", "N", "N", "N", "N", "B", "B", "B", "B", "B", "N", "N", "N", "N", "N", "B", "B", "B", "B", "B", "N", "N", "N", "N", "N", "B", "B", "B", "B", "B", "N", "N", "N", "N", "N", "B", "B", "B", "B", "B", "N", "N", "N", "N", "N", "B", "B", "B", "B", "B", "N", "N", "N", "N", "N", "B", "B", "B", "B", "B", "B", "B", "B", "B", "N", "N", "B", "N", "N", "N", "B", "B", "B", "N", "N", "B", "B", "N", "N", "N", "B", "B", "B", "B", "N", "B", "N", "N", "N", "N", "B", "B", "B", "B", "B", "N", "N", "N", "N", "N", "Ni", "Ni", "Ni", "Ga", "Ga", "Ga", "Ga", "Ga", "Ga", "Ni", "Ni", "Ni", "Ni", "Ni", "Ni", "Ga", "Ga", "Ga", "Ga", "Ga", "Ga", "Ni", "Ni", "Ni", "Ni", "Ni", "Ni", "Ga", "Ga", "Ga", "Ga", "Ga", "Ga"], "cartesian_positions_angstrom": [[-3.79, -1.363, -12.904], [-6.365, -2.535, -12.892], [-5.15, -4.934, -12.843], [-1.285, -0.096, -12.819], [-5.099, 1.066, -12.808], [-2.478, -3.751, -12.855], [-4.446, -3.16, -11.343], [-3.167, -5.491, -11.32], [-3.21, 0.498, -11.314], [-1.91, -1.993, -11.303], [-4.413, 2.956, -11.25], [-5.723, -0.83, -11.248], [-1.287, -0.114, -9.995], [-5.121, 1.091, -9.907], [-3.757, -1.359, -9.852], [-3.824, -2.755, -8.342], [-6.385, -2.764, -8.286], [-1.264, -2.799, -8.264], [-1.278, 0.828, -8.271], [-3.861, 0.856, -8.246], [-2.569, 0.064, -8.24], [-2.546, -7.112, -8.155], [-5.104, 0.091, -8.076], [-2.551, -3.449, -8.069], [-5.127, -3.427, -8.08], [-3.839, -5.42, -7.065], [-2.558, -4.548, -7.06], [-5.101, -4.534, -7.071], [-6.386, -1.828, -7.038], [-5.11, 2.683, -7.04], [-2.555, -0.936, -7.04], [-3.835, 1.813, -7.03], [-1.271, -1.802, -7.024], [-5.1, -0.964, -7.024], [-3.815, -1.808, -6.999], [-3.836, -6.322, -5.764], [-3.82, 0.9, -5.744], [-2.558, -7.222, -5.732], [-2.547, -0.003, -5.739], [-3.823, -2.72, -5.743], [-6.385, -2.715, -5.738], [-1.269, -2.717, -5.745], [-2.545, -3.615, -5.714], [-5.097, -0.0, -5.718], [-5.105, -3.615, -5.723], [-3.826, -5.424, -4.476], [-3.828, 1.805, -4.467], [-2.549, -4.53, -4.475], [-5.105, 2.706, -4.477], [-5.105, -4.527, -4.476], [-2.549, -0.909, -4.477], [-3.821, -1.805, -4.462], [-5.097, -0.909, -4.472], [-6.377, -1.804, -4.463], [-1.27, -1.803, -4.466], [-3.832, -2.71, -3.194], [-3.832, 0.903, -3.194], [-1.278, -2.71, -3.194], [-3.832, -6.323, -3.194], [-6.387, -2.71, -3.194], [-2.555, 0.0, -3.194], [-5.11, -3.613, -3.194], [0.0, 0.0, -3.194], [-2.555, -3.613, -3.194], [-5.11, 0.0, -3.194], [-2.555, -0.903, -1.916], [-5.11, -4.517, -1.916], [-5.11, 2.71, -1.916], [-2.555, -4.517, -1.916], [-5.11, -0.903, -1.916], [-3.832, -5.42, -1.916], [-3.832, -1.807, -1.916], [-6.387, -1.807, -1.916], [-1.278, -1.807, -1.916], [-3.832, 1.807, -1.916], [-3.832, -6.323, -0.639], [-3.832, -2.71, -0.639], [-6.387, -2.71, -0.639], [-1.278, -2.71, -0.639], [-3.832, 0.903, -0.639], [-2.555, -3.613, -0.639], [-2.555, 0.0, -0.639], [-5.11, 0.0, -0.639], [-2.555, -7.227, -0.639], [-5.11, -3.613, -0.639], [-2.555, -4.517, 0.639], [-2.555, -0.903, 0.639], [-5.11, -0.903, 0.639], [-5.11, 2.71, 0.639], [-5.11, -4.517, 0.639], [-1.278, -1.807, 0.639], [-3.832, -5.42, 0.639], [-3.832, 1.807, 0.639], [-6.387, -1.807, 0.639], [-3.832, -1.807, 0.639], [-1.278, -2.71, 1.916], [-3.832, -6.323, 1.916], [-3.832, 0.903, 1.916], [-6.387, -2.71, 1.916], [-3.832, -2.71, 1.916], [-2.555, -7.227, 1.916], [-2.555, -3.613, 1.916], [-5.11, -3.613, 1.916], [-5.11, 0.0, 1.916], [-2.555, 0.0, 1.916], [-5.11, 2.71, 3.194], [-2.555, -4.517, 3.194], [-5.11, -4.517, 3.194], [-5.11, -0.903, 3.194], [-2.555, -0.903, 3.194], [-6.387, -1.807, 3.194], [-1.278, -1.807, 3.194], [-3.832, -1.807, 3.194], [-3.832, 1.807, 3.194], [-3.832, -5.42, 3.194], [-5.108, -0.003, 4.466], [-2.555, 0.002, 4.466], [-2.556, -7.226, 4.464], [-2.556, -3.616, 4.467], [-3.833, -2.72, 4.475], [-1.277, -2.721, 4.476], [-5.109, -3.618, 4.469], [-6.386, -2.719, 4.478], [-3.834, -6.331, 4.475], [-3.835, 0.895, 4.48], [-3.832, -1.813, 5.72], [-6.392, -1.808, 5.721], [-1.274, -1.808, 5.716], [-2.56, -0.911, 5.745], [-5.108, -0.915, 5.746], [-3.829, 1.803, 5.735], [-3.834, -5.427, 5.736], [-2.559, -4.522, 5.754], [-5.106, 2.705, 5.746], [-5.11, -4.521, 5.753], [-2.551, 0.003, 7.029], [-2.568, -7.232, 7.033], [-5.099, -0.012, 7.04], [-2.56, -3.627, 7.039], [-1.279, 0.872, 7.045], [-5.106, -3.612, 7.044], [-1.278, -2.768, 7.045], [-6.39, -2.744, 7.063], [-3.826, -2.744, 7.061], [-3.835, 0.873, 7.068], [-1.28, -1.687, 8.048], [-6.37, -1.65, 8.075], [-3.834, -1.65, 8.08], [-3.839, 1.938, 8.168], [-3.848, -5.355, 8.213], [-5.121, -4.569, 8.243], [-2.539, -0.986, 8.279], [-5.146, 2.648, 8.292], [-5.101, -0.988, 8.3], [-2.543, -4.59, 8.302], [-1.336, -0.354, 9.862], [-4.998, -5.227, 10.042], [-2.606, -4.038, 10.168], [-4.471, 2.591, 11.293], [-3.217, 0.169, 11.324], [-1.838, -2.185, 11.364], [-4.535, -3.288, 11.358], [-5.73, -0.965, 11.388], [-3.145, -5.93, 11.432], [-2.589, -3.996, 12.83], [-5.109, -5.21, 12.866], [-3.821, -1.544, 12.911], [-1.243, -0.456, 12.996], [-6.401, -2.822, 12.972], [-5.055, 0.821, 12.98], [-3.151, 0.22, 14.475], [-1.923, -2.231, 14.461], [-5.761, -0.985, 14.44], [-4.451, -3.411, 14.424], [-3.202, -5.798, 14.438], [-4.434, 2.601, 14.489], [-3.837, -1.608, 15.997], [-2.567, -4.009, 16.008], [-6.37, -2.79, 15.949], [-5.06, -5.206, 16.034], [-1.254, -0.398, 16.016], [-5.105, 0.792, 16.007], [-3.173, 0.19, 17.531], [-1.918, -2.205, 17.546], [-5.773, -1.009, 17.55], [-4.471, -3.395, 17.557], [-3.148, -5.811, 17.558], [-4.429, 2.626, 17.527]]}, "structure_relaxed_in_r2scan": {"lattice_angstrom": [[-5.11, 3.613, 0.0], [-2.555, -7.227, 0.0], [1.275, 3.375, 31.938]], "species": ["Ni", "Ni", "Ni", "Ni", "Ni", "Ni", "Ga", "Ga", "Ga", "Ga", "Ga", "Ga", "Ni", "Ni", "Ni", "N", "N", "N", "N", "N", "B", "B", "B", "B", "B", "B", "N", "N", "B", "N", "N", "B", "B", "N", "B", "N", "N", "B", "B", "N", "N", "N", "B", "B", "B", "B", "B", "N", "N", "N", "N", "B", "N", "B", "B", "N", "N", "N", "N", "N", "B", "B", "B", "B", "B", "N", "N", "N", "N", "N", "B", "B", "B", "B", "B", "N", "N", "N", "N", "N", "B", "B", "B", "B", "B", "N", "N", "N", "N", "N", "B", "B", "B", "B", "B", "N", "N", "N", "N", "N", "B", "B", "B", "B", "B", "N", "N", "N", "N", "N", "B", "B", "B", "B", "B", "B", "B", "B", "B", "N", "N", "B", "N", "N", "N", "B", "B", "B", "N", "N", "B", "B", "N", "N", "N", "B", "B", "B", "B", "N", "B", "N", "N", "N", "N", "B", "B", "B", "B", "B", "N", "N", "N", "N", "N", "Ni", "Ni", "Ni", "Ga", "Ga", "Ga", "Ga", "Ga", "Ga", "Ni", "Ni", "Ni", "Ni", "Ni", "Ni", "Ga", "Ga", "Ga", "Ga", "Ga", "Ga", "Ni", "Ni", "Ni", "Ni", "Ni", "Ni", "Ga", "Ga", "Ga", "Ga", "Ga", "Ga"], "cartesian_positions_angstrom": [[-3.786, -1.304, -12.995], [-6.388, -2.483, -12.914], [-5.219, -4.893, -12.767], [-1.311, -0.048, -12.888], [-5.115, 1.127, -12.745], [-2.427, -3.703, -12.834], [-4.438, -3.082, -11.418], [-3.201, -5.447, -11.386], [-3.219, 0.512, -11.292], [-1.948, -1.922, -11.313], [-4.441, 3.031, -11.246], [-5.717, -0.791, -11.244], [-1.272, -0.068, -10.008], [-5.163, 1.158, -9.914], [-3.786, -1.323, -9.876], [-3.828, -2.748, -8.338], [-6.39, -2.758, -8.291], [-1.252, -2.8, -8.266], [-1.284, 0.848, -8.282], [-3.854, 0.889, -8.25], [-2.579, 0.067, -8.27], [-2.558, -7.136, -8.207], [-5.075, 0.059, -8.149], [-2.546, -3.441, -8.078], [-5.137, -3.425, -8.085], [-3.845, -5.418, -7.088], [-2.562, -4.53, -7.049], [-5.109, -4.52, -7.05], [-6.383, -1.817, -7.072], [-5.125, 2.687, -7.035], [-2.556, -0.92, -7.042], [-3.851, 1.821, -7.054], [-1.279, -1.802, -7.05], [-5.097, -0.95, -7.028], [-3.814, -1.801, -7.023], [-3.834, -6.329, -5.761], [-3.838, 0.9, -5.746], [-2.559, -7.229, -5.748], [-2.558, 0.001, -5.755], [-3.825, -2.716, -5.74], [-6.398, -2.709, -5.744], [-1.27, -2.714, -5.74], [-2.546, -3.607, -5.722], [-5.108, -0.007, -5.735], [-5.116, -3.605, -5.725], [-3.836, -5.428, -4.484], [-3.835, 1.801, -4.477], [-2.555, -4.522, -4.473], [-5.112, 2.708, -4.471], [-5.112, -4.52, -4.469], [-2.554, -0.9, -4.469], [-3.827, -1.805, -4.467], [-5.107, -0.908, -4.465], [-6.387, -1.813, -4.473], [-1.279, -1.805, -4.471], [-3.832, -2.71, -3.194], [-3.832, 0.903, -3.194], [-1.278, -2.71, -3.194], [-3.832, -6.323, -3.194], [-6.387, -2.71, -3.194], [-2.555, 0.0, -3.194], [-5.11, -3.613, -3.194], [0.0, 0.0, -3.194], [-2.555, -3.613, -3.194], [-5.11, 0.0, -3.194], [-2.555, -0.903, -1.916], [-5.11, -4.517, -1.916], [-5.11, 2.71, -1.916], [-2.555, -4.517, -1.916], [-5.11, -0.903, -1.916], [-3.832, -5.42, -1.916], [-3.832, -1.807, -1.916], [-6.387, -1.807, -1.916], [-1.278, -1.807, -1.916], [-3.832, 1.807, -1.916], [-3.832, -6.323, -0.639], [-3.832, -2.71, -0.639], [-6.387, -2.71, -0.639], [-1.278, -2.71, -0.639], [-3.832, 0.903, -0.639], [-2.555, -3.613, -0.639], [-2.555, 0.0, -0.639], [-5.11, 0.0, -0.639], [-2.555, -7.227, -0.639], [-5.11, -3.613, -0.639], [-2.555, -4.517, 0.639], [-2.555, -0.903, 0.639], [-5.11, -0.903, 0.639], [-5.11, 2.71, 0.639], [-5.11, -4.517, 0.639], [-1.278, -1.807, 0.639], [-3.832, -5.42, 0.639], [-3.832, 1.807, 0.639], [-6.387, -1.807, 0.639], [-3.832, -1.807, 0.639], [-1.278, -2.71, 1.916], [-3.832, -6.323, 1.916], [-3.832, 0.903, 1.916], [-6.387, -2.71, 1.916], [-3.832, -2.71, 1.916], [-2.555, -7.227, 1.916], [-2.555, -3.613, 1.916], [-5.11, -3.613, 1.916], [-5.11, 0.0, 1.916], [-2.555, 0.0, 1.916], [-5.11, 2.71, 3.194], [-2.555, -4.517, 3.194], [-5.11, -4.517, 3.194], [-5.11, -0.903, 3.194], [-2.555, -0.903, 3.194], [-6.387, -1.807, 3.194], [-1.278, -1.807, 3.194], [-3.832, -1.807, 3.194], [-3.832, 1.807, 3.194], [-3.832, -5.42, 3.194], [-5.107, 0.002, 4.468], [-2.55, 0.002, 4.467], [-2.552, -7.228, 4.471], [-2.561, -3.617, 4.473], [-3.836, -2.712, 4.472], [-1.281, -2.713, 4.474], [-5.113, -3.619, 4.474], [-6.387, -2.708, 4.475], [-3.829, -6.323, 4.471], [-3.828, 0.902, 4.474], [-3.828, -1.801, 5.727], [-6.387, -1.795, 5.728], [-1.279, -1.802, 5.729], [-2.557, -0.9, 5.739], [-5.103, -0.903, 5.738], [-3.83, 1.804, 5.751], [-3.838, -5.424, 5.752], [-2.559, -4.522, 5.749], [-5.106, 2.703, 5.746], [-5.112, -4.518, 5.748], [-2.55, 0.014, 7.047], [-2.571, -7.227, 7.051], [-5.091, -0.006, 7.067], [-2.559, -3.621, 7.053], [-1.278, 0.881, 7.036], [-5.109, -3.604, 7.062], [-1.27, -2.756, 7.038], [-6.393, -2.729, 7.036], [-3.828, -2.728, 7.047], [-3.833, 0.885, 7.065], [-1.28, -1.694, 8.082], [-6.374, -1.645, 8.076], [-3.832, -1.656, 8.102], [-3.824, 1.932, 8.209], [-3.848, -5.377, 8.262], [-5.115, -4.554, 8.23], [-2.539, -0.968, 8.267], [-5.148, 2.659, 8.287], [-5.098, -0.982, 8.29], [-2.541, -4.57, 8.29], [-1.348, -0.246, 9.844], [-5.04, -5.138, 10.053], [-2.627, -3.982, 10.164], [-4.47, 2.693, 11.286], [-3.245, 0.261, 11.304], [-1.838, -2.111, 11.301], [-4.547, -3.194, 11.338], [-5.768, -0.898, 11.405], [-3.193, -5.833, 11.45], [-2.62, -3.881, 12.816], [-5.143, -5.119, 12.866], [-3.86, -1.456, 12.878], [-1.233, -0.4, 12.925], [-6.399, -2.737, 12.984], [-5.035, 0.889, 12.95], [-3.149, 0.299, 14.447], [-1.928, -2.143, 14.43], [-5.776, -0.889, 14.433], [-4.462, -3.331, 14.413], [-3.225, -5.716, 14.404], [-4.452, 2.669, 14.466], [-3.864, -1.512, 15.965], [-2.591, -3.918, 15.993], [-6.388, -2.713, 15.911], [-5.07, -5.138, 16.055], [-1.24, -0.325, 15.979], [-5.098, 0.871, 16.019], [-3.182, 0.236, 17.543], [-1.935, -2.108, 17.537], [-5.793, -0.939, 17.556], [-4.484, -3.28, 17.551], [-3.142, -5.749, 17.546], [-4.429, 2.72, 17.539]]}}], "notes_on_the_results": {"notes": ["the search could add or remove atoms at the chemical potentials given, as if from a reservoir, and the interface energy includes what that gained; had the two crystals been their only source, with pure elements left over, the same cells would give 3.78 J/m², or less if those elements reacted in turn"]}, "run_times": ["structure search with the learned potential PET-MAD, 2 runs (152 to 188 atoms): 893 to 1,066 s each on 16 vCPUs (AMD EPYC).", "r²SCAN relaxation in our DFT code, 2 runs (152 to 188 atoms): 321 to 383 s each on 16 vCPUs (AMD EPYC).", "r²SCAN single point in our DFT code (152 atoms): 655 s on 16 vCPUs (AMD EPYC).", "r²SCAN single point in our DFT code (188 atoms): 105 s on 16 vCPUs (AMD EPYC)."]}